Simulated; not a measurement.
{"formula": "Pt3Zn2Ga", "space_group": "Cmmm", "property": "orbital make-up of the electronic states", "method": {"name": "r²SCAN, with Löwdin's projections of the states", "program": "our DFT code", "known_error": "In our tests on 61 crystals, our DFT code and VASP agreed within 0.05 eV on a centre and 1 point on a share nine times in ten, but another choice of orbitals often changes a share by 10 to 60% of itself, and typically moves a centre by 0.1 eV, or by 0.3 for an early metal's d and 0.7 for a metal's p."}, "notes": ["Our DFT code projects the states on free atoms' orbitals, made orthogonal by Löwdin's method, and our own script averages over energy, so counts and shares are approximate.", "A shell's centre is the mean energy of the middle 80% of its filled states, over all its element's atoms, and its marks are the means around their 10% and 90% points. Its count includes its share of the bonds, so a formally empty shell has one too.", "In our tests against measurement (in arXiv:1505.05245 and arXiv:2007.11150), r²SCAN put the d states of Zn and Cd 1.6 to 3.2 eV too high.", "Energies are from the Fermi level, and states are counted down to −12 eV, or −17 for Zn 3d, Ga 4s and Ga 4p. A shell may have gaps between its marks, so its centre is a mean and needn't be a level. Weight in a distant band can pull a mark far out, and the centre too.", "Densities of states are of both spins, and are converged to about 5%, except beside narrow peaks and in dips. Those at the Fermi level are averaged over about 0.1 eV, so beside a steep edge they take in its tail.", "The rest of the states lies in shells that aren't named, such as most elements' outer s, or in no orbital, as between the atoms. Most metals' empty p shells aren't projected on, so their neighbours' counts and shares take in part of that weight.", "These states are calculated without spin–orbit coupling, which would split Pt 5d."], "structure": {"cell": {"a": 4.009, "b": 12.049, "c": 7.121}, "sites": [["Pt", "4k", 0, 0, 0.2471], ["Pt", "8n", 0, 0.3325, 0.2576], ["Zn", "2b", 0.5, 0, 0], ["Zn", "2c", 0.5, 0, 0.5], ["Zn", "4i", 0, 0.1684, 0], ["Ga", "4j", 0, 0.1615, 0.5]], "relaxed_in": "r²SCAN", "starting_structure": "a calculated one from the Alexandria database"}, "values": {"filled_shells": {"Pt 5d": {"electrons_per_atom": 9.2, "centre_eV": -3.86, "lower_mark_eV": -6.5, "upper_mark_eV": -2.0}, "Zn 3d": {"electrons_per_atom": 10.0, "centre_eV": -7.74, "lower_mark_eV": -8.2, "upper_mark_eV": -6.6}, "Ga 4s": {"electrons_per_atom": 1.2, "centre_eV": -8.1, "lower_mark_eV": -11.0, "upper_mark_eV": -2.4}, "Ga 4p": {"electrons_per_atom": 2.5, "centre_eV": -5.18, "lower_mark_eV": -9.1, "upper_mark_eV": -1.2}}, "states_at_the_fermi_level_per_eV_per_atom": 0.2, "mean_states_per_eV_per_atom_in_ranges_from_the_fermi_level": {"−1.5 to 0 eV": 0.23, "−0.3 to 0 eV": 0.2, "0 to 0.3 eV": 0.22, "0 to 1.5 eV": 0.32}, "shares_at_the_fermi_level_percent": {"Pt 5d": 38, "Ga 4p": 19, "Ga 4s": 4, "Zn 3d": 1, "the rest": 38}, "states_at_the_fermi_level_per_eV_per_atom_of_its_element": {"Pt 5d": 0.15, "Zn 3d": 0.007, "Ga 4s": 0.045, "Ga 4p": 0.23}}, "ground_state": {"method": "r²SCAN", "program": "our DFT code", "energy_above_hull_meV_per_atom": 30, "magnetic_order": "none"}, "notes_on_the_results": {"notes": ["Within 1.5 eV of the Fermi level the density of states, per eV and atom and averaged over about 0.1 eV, is highest (0.45) at +0.80 eV. Within 1.5 eV of the Fermi level it is lowest (0.20) at −0.15 eV."]}, "run_times": {"this_property": ["Our DFT code, r²SCAN single point with density of states (12 atoms, 405 k-points, 2,601-point k-mesh for the density of states): 41 s on 16 vCPUs (AMD EPYC)."]}}